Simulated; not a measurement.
{"formula": "SrFe2O(BO3)2", "space_group": "R32", "property": "relaxed structure and formation energy", "method": {"name": "r²SCAN+U (U = 2.5 eV on Fe)", "program": "dft", "known_error": "On oxides and halides with a U in our tests, it missed measured formation enthalpies by 0.03 eV per atom and volumes by 1% on average. Its competing phases and elements may have used any of our builds. Put on one zero, their energies agreed within 0.13 meV per atom in nine of ten, but about one magnetic run in fifty ended in another state."}, "notes": ["A learned potential took the relaxation's first steps, and DFT finished it. No distortion of lower symmetry was looked for, except any that an order of spins or orbitals brings, so the crystal may be unstable against one.", "The hull is built from a list of measured and predicted phases of these elements, in the same method. Most of those were relaxed by a learned potential and then loosely by DFT, which in a few left the potential's cell as it was.", "The energies of the metals with a U, and of O₂, F₂ and Cl₂, each have a shift that is fitted to measured formation enthalpies.", "A label such as O1 counts that element's sites, in the structure's order.", "The formation energy is relative to fcc Sr (ferromagnetic in r²SCAN, unlike the real metal; the moments lower that metal by about 8 meV per Sr atom), Fe's fitted energy, α-rhombohedral B and O₂'s fitted energy.", "Our list of phases has no other structure of this formula, so none was compared.", "Its gap is called direct or indirect in the zone of the magnetic cell, which is twice as large as the crystal's primitive cell and folds its bands.", "In our tests on oxides, the gap in r²SCAN with a U missed measured ones by 0.5 eV on average, and was about as often too wide as too narrow.", "r²SCAN+U can choose the wrong magnetic order, or give one to a crystal that really has none."], "caution": "Some of these results are doubtful; see the notes after them.", "structure": {"cell": {"a": 5.028, "c": 24.967}, "sites": [["Sr", "3a", 0, 0, 0], ["Fe", "6c", 0, 0, 0.4289], ["B", "6c", 0, 0, 0.2678], ["O", "3b", 0, 0, 0.5], ["O", "18f", 0.036, 0.7468, 0.2696]], "relaxed_in": "r²SCAN+U (U = 2.5 eV on Fe)", "before_relaxation": {"source": "a calculated one from the Alexandria database", "space_group": "R32", "cell": {"a": 5.067, "c": 25.507}, "sites": [["Sr", "3a", 0, 0, 0], ["Fe", "6c", 0, 0, 0.4287], ["B", "6c", 0, 0, 0.2682], ["O", "3b", 0, 0, 0.5], ["O", "18f", 0.0362, 0.747, 0.2701]]}}, "values": {"formation_energy_eV_per_atom": -2.397, "energy_above_hull_meV_per_atom": 67, "band_gap_eV": 3.4, "gap_is_direct": true, "least_direct_gap_eV": 3.4, "density_g_per_cm3": 3.03, "volume_Å3_per_atom": 15.18, "magnetic_order": "antiferromagnetic", "kind_of_order_is_decided_in_this_method": true, "net_moment_μB_per_formula_unit": 0.0, "dimensions_of_bonding": 3, "is_polar": false, "nearest_neighbours_Å": {"B–O": 1.37, "Fe–O": 1.78, "Sr–O": 2.54}, "neighbours": {"Sr": "6 O at 2.54 Å [SrO₆ trigonal prism]", "Fe": "4 O (1 at 1.78 and 3 at 1.91 Å) [FeO₄ tetrahedron, angles 104 to 115°]", "B": "3 O at 1.37 Å", "O1": "2 Fe at 1.78 Å (180° apart)", "O2": "1 B at 1.37 Å, 1 Fe at 1.91 Å (B–O–Fe 131°) and 1 Sr at 2.54 Å"}, "shortest_distances_of_other_pairs_Å": {"Fe–Fe": 3.55, "Sr–Fe": 3.76}, "lowest_mixture_of_other_formulas": [{"formula": "SrB2O4", "space_group": "P2_1/c", "share_of_atoms": 0.583, "formation_energy_eV_per_atom": -3.008, "structure_is_by_analogy": true}, {"formula": "Fe2O3", "space_group": "R-3c", "share_of_atoms": 0.417, "formation_energy_eV_per_atom": -1.703, "structure_is_from": "the Materials Project"}], "energy_above_that_mixture_meV_per_atom": 67}, "notes_on_the_results": {"notes": ["Through its 6 O, Sr shares corners with 6 Fe and 6 B. Through its 4 O, Fe shares corners with 3 Sr, 1 Fe (Fe–O–Fe 180°) and 3 B. Through its 3 O, B shares corners with 3 Sr and 3 Fe.", "The SrB₂O₄ in the mixture lies 7 meV per atom below a measured form, which is in space group Pbcn (COD 2004652).", "In its magnetic order, a distortion shifts atoms by up to 0.01 Å, which is averaged out in the structure that is given.", "Occupations of the d shells' natural orbitals, out of 1 for each spin, with U = 2.5 eV on Fe: Fe, majority 1.00 × 2, 0.99 × 3 and minority 0.22 × 3, 0.10 × 2."]}, "run_times": {"relaxation_and_ground_state": ["The learned potential PET-OMat, first guess at the structure, which DFT may not use (12 atoms): 15 s on 4 vCPUs (Intel Xeon).", "r²SCAN+U single point, 13 runs: from 7 s (12 atoms, 32 k-points, light settings) to 26 s (12 atoms, 242 k-points, spin-polarised) on 4 vCPUs (AMD EPYC), summing to 2.8 min.", "r²SCAN+U single point, 2 runs (24 atoms, 120 k-points, spin-polarised): 22 to 40 s each on 16 vCPUs (AMD EPYC).", "r²SCAN+U relaxation (12 atoms, 50 k-points, spin-polarised, 5 steps): 22 s on 4 vCPUs (AMD EPYC).", "r²SCAN+U relaxation, 2 runs (24 atoms, 24 k-points, spin-polarised, 6 steps): 17 to 24 s each on 16 vCPUs (AMD EPYC).", "r²SCAN+U single point with band energies, 2 runs (24 atoms, 120 k-points, spin-polarised): 34 s (bands at 15 k-points) and 51 s (bands at 43 k-points) on 16 vCPUs (AMD EPYC).", "Together these used 64 vCPU-minutes."]}}